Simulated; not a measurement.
{"material": "amorphous Al₇₂Sr₁₅B₁₃ oxide", "family": "silicate glasses and oxynitrides", "design": {"base": "Al", "second": "Sr", "second_percent": 15, "third": "B", "third_percent": 13, "fourth": null, "fourth_percent": 0, "nitrogen": 0}, "nominal_atomic_percent": {"Al": 29.69, "B": 5.36, "O": 58.76, "Sr": 6.19}, "method": "One cell of this glass, which learned potentials quenched from the melt and DFT then relaxed. One cell's values scatter about the glass's. Springs kept the hot anions from pairing. So fast a quench leaves more disorder than a real glass has, and the composition may really crystallise or unmix. VASP then calculated the cells in r²SCAN+rVV10 at one k-point, without spin. A cell counts as relaxed if no force is over 0.15 eV/Å. A learned potential proposes how the ions follow a strain or a field, and directions in which it slides are pinned. That can leave one cell's modulus a fifth too high. The moduli are Voigt's averages, an upper bound. Neighbours are counted within 1.32 times the cation's usual distance to its three nearest anions, and their means are over the cations. The mean bond length averages each kind of bond's median. The formation energy is from the elements' crystals and molecules, whose runs had their own cutoff and k-meshes, with no correction. The electrons' responses are plain r²SCAN's. The spectrum is of independent electrons on a finer mesh, with the empty bands raised by HSE06's shift. Tauc's line is fitted where α is 30,000 to 200,000 per cm, and no gap is given where it ends well below the cells' lowest transitions. The index is at 633 nm, from ε∞ in a finite field, with that spectrum's dispersion.", "check_against_measurements": {"summary": "Against measurements on dense films and bulk glasses of oxides and oxynitrides, this method's mean error, and its root-mean-square error in a change, were: density 1% low and 5% (45 cases); Young's modulus 18% low and 21% (29 cases); index 1% high and 3% (34 cases); dielectric constant κ 3% low and 37% (76 cases); Tauc gap 13% low and 23% (31 cases, and 1 with no value). Over amorphous materials of all sorts, they were 1% high and 2% for 50 bond lengths, and 1% high and 13% for 53 coordination numbers. No formation energy or thermal conductivity was compared.", "properties": {"density": {"bar": "met", "least_change_taken_as_resolved": "12%"}, "Young's modulus": {"bar": "missed, with an error in a change of 21% (23% among films), against a bar of 11% and 64% for predicting no change", "least_change_taken_as_resolved": "26%"}, "refractive index": {"bar": "missed, with an error in a change of 4.1% among films, against a bar of 3.5% and 19% for predicting no change", "least_change_taken_as_resolved": "7%"}, "dielectric constant κ": {"bar": "missed, with an error in a change of 37% (45% among films), against a bar of 15% and 90% for predicting no change", "least_change_taken_as_resolved": "45%"}, "Tauc gap": {"bar": "missed, with an error in a change of 23%, against a bar of 9% and 39% for predicting no change", "least_change_taken_as_resolved": "26%"}, "mean bond length": {"bar": "missed, with an error in a change of 2.7% among films, against a bar of 2% and 22% for predicting no change", "least_change_taken_as_resolved": "4%"}, "mean coordination number": {"bar": "missed, with an error in a change of 13% (15% among films), against a bar of 10% and 69% for predicting no change", "least_change_taken_as_resolved": "17%"}}}, "atoms_in_the_cell": {"Al": 29, "B": 5, "O": 57, "Sr": 6}, "density_g_per_cm3": 3.181, "youngs_modulus_gpa": 106.691, "mean_coordination": 4.475, "mean_bond_length_angstrom": 1.935, "formation_energy_ev_per_atom": -3.178, "static_dielectric_constant": 7.422, "refractive_index": 1.643, "tauc_gap_ev": 5.713, "bulk_modulus_gpa": 92.563, "shear_modulus_gpa": 40.787, "electronic_dielectric_constant": 2.659, "hse06_gap_between_levels_at_gamma_ev": 5.378, "failures": [], "structure_from_the_learned_potential": {"cubic_cell_side_angstrom": 10.612, "positions_angstrom": {"Al": [[3.331, 7.042, 4.995], [2.931, 6.247, 7.922], [4.5, 4.565, 2.972], [1.208, 5.036, 5.59], [2.321, 1.551, 9.634], [2.63, 4.411, 0.037], [5.317, 0.774, 10.421], [7.034, 4.382, 0.649], [5.086, 5.839, 9.767], [7.898, 1.715, 1.339], [8.203, 8.144, 4.097], [5.321, 9.112, 3.932], [5.721, 8.507, 0.728], [3.111, 10.129, 5.929], [4.486, 4.549, 5.895], [5.233, 1.554, 2.827], [2.719, 2.486, 4.565], [3.622, 9.389, 9.001], [8.276, 7.07, 1.337], [0.385, 4.832, 8.738], [0.638, 8.078, 1.304], [6.178, 3.498, 8.339], [8.968, 3.809, 7.159], [7.096, 5.117, 3.596], [3.71, 6.841, 1.807], [9.834, 10.442, 2.726], [0.476, 8.201, 5.853], [3.854, 1.695, 7.469], [7.794, 6.157, 8.887]], "B": [[1.042, 10.088, 9.989], [7.694, 1.36, 7.473], [9.763, 4.576, 4.514], [0.636, 1.615, 4.243], [9.673, 7.376, 8.113]], "O": [[3.955, 6.304, 3.518], [4.824, 3.352, 7.162], [2.198, 1.955, 7.947], [0.369, 4.678, 3.925], [0.4, 8.979, 10.361], [5.837, 4.18, 9.958], [3.179, 7.846, 8.473], [4.882, 8.608, 2.302], [10.082, 0.934, 4.139], [7.666, 6.74, 3.051], [3.52, 5.23, 9.279], [2.851, 4.19, 5.213], [10.181, 3.373, 8.296], [5.251, 0.223, 3.973], [9.669, 6.031, 8.534], [9.96, 6.986, 1.447], [4.144, 2.861, 3.419], [6.924, 1.942, 2.773], [0.966, 2.391, 5.317], [8.578, 4.283, 3.941], [8.389, 2.226, 6.595], [0.49, 0.629, 9.555], [0.08, 8.02, 7.57], [2.331, 7.757, 1.453], [9.885, 4.727, 5.913], [0.558, 9.429, 2.43], [7.005, 0.872, 0.116], [4.242, 1.555, 9.27], [6.727, 1.859, 8.273], [4.021, 6.186, 6.443], [7.546, 4.578, 7.89], [1.52, 5.292, 7.424], [1.018, 4.996, 10.331], [4.02, 10.262, 7.476], [6.649, 8.536, 4.919], [6.14, 4.658, 2.152], [5.105, 9.569, 10.01], [7.75, 5.885, 0.079], [3.84, 8.761, 4.954], [7.971, 0.038, 7.392], [4.956, 6.919, 0.505], [3.464, 4.999, 1.496], [8.341, 3.319, 0.813], [7.433, 8.466, 0.698], [2.467, 10.261, 10.076], [1.671, 1.59, 3.31], [6.084, 6.621, 8.605], [9.571, 7.948, 5.089], [8.397, 7.854, 8.388], [5.692, 4.745, 4.628], [1.61, 6.856, 5.314], [8.379, 9.613, 3.181], [1.429, 9.711, 5.897], [2.203, 2.728, 0.267], [3.454, 1.279, 5.685], [4.545, 0.986, 1.346], [9.453, 0.939, 1.439]], "Sr": [[0.136, 1.077, 7.144], [0.055, 3.485, 1.523], [2.788, 10.183, 2.186], [6.302, 8.658, 7.319], [7.631, 0.723, 4.721], [8.741, 10.012, 9.91]]}}, "structure_relaxed_by_dft": {"cubic_cell_side_angstrom": 10.589, "positions_angstrom": {"Al": [[3.321, 7.027, 4.983], [2.917, 6.232, 7.901], [4.487, 4.556, 2.964], [1.207, 5.016, 5.576], [2.323, 1.546, 9.609], [2.631, 4.407, 0.038], [5.306, 0.774, 10.386], [7.017, 4.375, 0.647], [5.079, 5.832, 9.733], [7.887, 1.717, 1.331], [8.17, 8.123, 4.11], [5.302, 9.087, 3.926], [5.713, 8.494, 0.723], [3.104, 10.113, 5.909], [4.482, 4.544, 5.886], [5.211, 1.551, 2.806], [2.71, 2.491, 4.55], [3.615, 9.367, 8.977], [8.255, 7.05, 1.34], [0.383, 4.816, 8.726], [0.643, 8.034, 1.312], [6.161, 3.487, 8.323], [8.953, 3.81, 7.134], [7.083, 5.097, 3.589], [3.726, 6.837, 1.809], [9.806, 10.41, 2.743], [0.476, 8.184, 5.842], [3.841, 1.698, 7.444], [7.784, 6.144, 8.861]], "B": [[1.031, 10.052, 9.968], [7.693, 1.357, 7.458], [9.753, 4.562, 4.48], [0.623, 1.619, 4.246], [9.665, 7.374, 8.107]], "O": [[3.961, 6.286, 3.518], [4.81, 3.342, 7.148], [2.181, 1.94, 7.923], [0.389, 4.668, 3.9], [0.402, 8.936, 10.349], [5.82, 4.168, 9.938], [3.153, 7.829, 8.455], [4.873, 8.575, 2.296], [10.052, 0.919, 4.16], [7.647, 6.725, 3.053], [3.515, 5.214, 9.249], [2.853, 4.186, 5.198], [10.148, 3.361, 8.286], [5.224, 0.221, 3.949], [9.65, 6.017, 8.506], [9.938, 6.945, 1.453], [4.127, 2.853, 3.399], [6.897, 1.953, 2.751], [0.963, 2.403, 5.313], [8.569, 4.262, 3.902], [8.376, 2.228, 6.572], [0.469, 0.613, 9.534], [0.097, 8.022, 7.564], [2.338, 7.742, 1.458], [9.868, 4.716, 5.885], [0.543, 9.392, 2.433], [6.993, 0.871, 0.111], [4.233, 1.557, 9.241], [6.713, 1.85, 8.244], [4.009, 6.178, 6.429], [7.527, 4.565, 7.865], [1.512, 5.272, 7.406], [1.022, 4.999, 10.313], [4.017, 10.237, 7.451], [6.619, 8.513, 4.924], [6.124, 4.658, 2.144], [5.103, 9.549, 9.974], [7.73, 5.876, 0.074], [3.816, 8.744, 4.931], [7.998, 0.038, 7.39], [4.949, 6.911, 0.489], [3.459, 4.994, 1.494], [8.329, 3.314, 0.794], [7.425, 8.452, 0.705], [2.461, 10.241, 10.045], [1.654, 1.596, 3.3], [6.076, 6.605, 8.567], [9.533, 7.917, 5.109], [8.388, 7.853, 8.395], [5.698, 4.707, 4.632], [1.601, 6.84, 5.3], [8.345, 9.595, 3.2], [1.42, 9.699, 5.875], [2.199, 2.723, 0.265], [3.443, 1.282, 5.667], [4.527, 0.97, 1.33], [9.439, 0.941, 1.462]], "Sr": [[0.119, 1.057, 7.12], [0.063, 3.471, 1.522], [2.768, 10.158, 2.196], [6.301, 8.666, 7.322], [7.595, 0.763, 4.706], [8.731, 9.997, 9.892]]}}, "run_times": ["melt and quench on the learned potential PET-MAD-S 1.6 (with VASP's single points, to correct its pressure), 6 runs (97 to 102 atoms): 5,754 to 8,146 s each on 4 vCPUs (AMD EPYC).", "r²SCAN+rVV10 relaxation in VASP, 6 runs (97 to 102 atoms): 227 to 1,111 s each on 16 vCPUs (AMD EPYC, Intel Xeon).", "r²SCAN response to a field in VASP, 4 runs (97 to 102 atoms): 526 to 1,645 s each on 16 vCPUs (AMD EPYC, Intel Xeon).", "r²SCAN+rVV10 force constants in VASP, 4 runs (97 to 102 atoms): 552 to 1,318 s each on 16 vCPUs (AMD EPYC).", "r²SCAN+rVV10 elastic constants in VASP, 6 runs (97 to 102 atoms): 781 to 1,950 s each on 16 vCPUs (AMD EPYC, Intel Xeon).", "HSE06 levels in VASP, 4 runs (97 to 102 atoms): 88 to 175 s each on 16 vCPUs (AMD EPYC, Intel Xeon).", "r²SCAN optical spectrum in VASP, 4 runs (97 to 102 atoms): 530 to 826 s each on 16 vCPUs (AMD EPYC, Intel Xeon)."]}